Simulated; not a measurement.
{"formula": "TiCrSi2", "space_group": "Pbam", "property": "relaxed structure and formation energy", "method": {"name": "r²SCAN", "program": "dft", "known_error": "On alloys and other crystals with few anions or none in our tests, it missed measured formation enthalpies by 0.05 eV per atom and volumes by 1.5% on average. Its competing phases and elements may have used any of our builds. Put on one zero, their energies agreed within 0.13 meV per atom in nine of ten, but about one magnetic run in fifty ended in another state."}, "notes": ["A learned potential took the relaxation's first steps, and DFT finished it. No distortion of lower symmetry was looked for, except any that an order of spins or orbitals brings, so the crystal may be unstable against one.", "The hull is built from a list of measured and predicted phases of these elements, in the same method. Most of those were relaxed by a learned potential and then loosely by DFT, which in a few left the potential's cell as it was.", "In our tests the cohesive energies of 22 transition metals missed by 0.4 eV per atom on average, and a compound carries its elements' errors in proportion.", "The states at the Fermi level are averaged over about 0.1 eV.", "A label such as Ti1 counts that element's sites, in the structure's order.", "The formation energy is relative to ω-Ti (lower in r²SCAN than its usual form), antiferromagnetic bcc Cr and diamond Si.", "Our list of phases has no other structure of this formula, so none was compared.", "r²SCAN puts the magnetic metals Cr, Fe and Co too low in energy beside many of their compounds, so one that has been made can seem unstable, most of all where that element is among its competing phases. In our tests, the formation energies of CoSb, Co₂P, Zr₂Co, HfCo₂, FeGe, FeSi and Cr₃Si lay about 0.1 to 0.2 eV per atom above measured ones, but those of Pt's alloys with Cr or Fe (CrPt₃, FePt, FePt₃ and Fe₃Pt) lay about as far below."], "structure": {"cell": {"a": 8.686, "b": 9.35, "c": 7.872}, "sites": [["Ti", "4g", 0.1686, 0.18, 0], ["Ti", "8i", 0.1694, 0.4533, 0.2405], ["Cr", "4e", 0, 0, 0.2432], ["Cr", "8i", 0.0795, 0.7523, 0.2469], ["Si", "4g", 0.04, 0.621, 0], ["Si", "4g", 0.1308, 0.898, 0], ["Si", "4h", 0.0376, 0.6261, 0.5], ["Si", "4h", 0.123, 0.9072, 0.5], ["Si", "8i", 0.1739, 0.1825, 0.3483]], "relaxed_in": "r²SCAN", "before_relaxation": {"source": "a calculated one from the Alexandria database", "space_group": "Pbam", "cell": {"a": 8.734, "b": 9.431, "c": 7.883}, "sites": [["Ti", "4g", 0.1685, 0.1802, 0], ["Ti", "8i", 0.1693, 0.4531, 0.2414], ["Cr", "4e", 0, 0, 0.2434], ["Cr", "8i", 0.0795, 0.7522, 0.2472], ["Si", "4g", 0.04, 0.6205, 0], ["Si", "4g", 0.1318, 0.8985, 0], ["Si", "4h", 0.0375, 0.6249, 0.5], ["Si", "4h", 0.1251, 0.9072, 0.5], ["Si", "8i", 0.174, 0.1824, 0.3473]]}}, "values": {"formation_energy_eV_per_atom": -0.494, "energy_above_hull_meV_per_atom": 50, "cohesive_energy_eV_per_atom": 4.87, "band_gap_eV": 0.0, "states_at_fermi_level_per_eV_per_atom": 0.53, "unenhanced_sommerfeld_coefficient_mJ_per_K2_per_mol_of_atoms": 1.26, "density_g_per_cm3": 4.86, "volume_Å3_per_atom": 13.32, "magnetic_order": "none", "dimensions_of_bonding": 3, "is_polar": false, "nearest_neighbours_Å": {"Cr–Si": 2.32, "Cr–Cr": 2.42, "Ti–Si": 2.59}, "neighbours": {"Ti1": "7 Si at 2.59 to 2.74 Å, 6 Cr (2 at 2.94, 2 at 2.97 and 2 at 3.00 Å) and 4 Ti (2 at 3.17 and 2 at 3.18 Å)", "Ti2": "8 Si at 2.62 to 2.85 Å, 4 Cr (1 at 2.88, 1 at 2.89 and 2 at 2.90 Å) and 3 Ti (1 at 3.07, 1 at 3.17 and 1 at 3.18 Å)", "Cr1": "2 Cr at 2.42 Å, 6 Si (4 at 2.42 and 2 at 2.45 Å) and 4 Ti (2 at 2.90 and 2 at 2.94 Å) [distorted icosahedron]", "Cr2": "6 Si at 2.32 to 2.49 Å, 1 Cr at 2.42 Å and 5 Ti at 2.88 to 3.00 Å [distorted icosahedron]", "Si1": "2 Cr at 2.32 Å, 2 Si at 2.37 and 2.71 Å and 6 Ti at 2.59 to 2.72 Å", "Si2": "4 Cr at 2.42 Å, 5 Ti at 2.62 to 2.70 Å and 1 Si at 2.71 Å", "Si3": "2 Cr at 2.34 Å, 6 Si (1 at 2.45, 1 at 2.73 and 4 at 2.83 Å) and 4 Ti (2 at 2.82 and 2 at 2.85 Å)", "Si4": "4 Cr (2 at 2.45 and 2 at 2.49 Å), 4 Si (1 at 2.73, 1 at 2.75 and 2 at 2.87 Å) and 2 Ti at 2.76 Å", "Si5": "3 Cr (1 at 2.38 and 2 at 2.42 Å), 4 Si (1 at 2.39, 2 at 2.83 and 1 at 2.87 Å) and 3 Ti (1 at 2.67, 1 at 2.68 and 1 at 2.74 Å)"}, "lowest_mixture_of_other_formulas": [{"formula": "Ti2Cr4Si5", "space_group": "Ibam", "share_of_atoms": 0.55, "formation_energy_eV_per_atom": -0.484, "structure_is_from": "the Materials Project"}, {"formula": "TiSi", "space_group": "Pnma", "share_of_atoms": 0.3, "formation_energy_eV_per_atom": -0.796, "structure_is_from": "the Materials Project"}, {"formula": "CrSi2", "space_group": "I4/mmm", "share_of_atoms": 0.15, "formation_energy_eV_per_atom": -0.267, "structure_is_from": "the Materials Project"}], "energy_above_that_mixture_meV_per_atom": 50}, "notes_on_the_results": {"notes": ["The CrSi₂ in the mixture lies 21 meV per atom below a measured form, which is in space group P6_422 (COD 1532201).", "This is the lowest state found from 16 collinear starts. With the two compared states relaxed and with the full k-points, this state lies 7.9 meV per magnetic atom below parallel spins. The atoms that count as magnetic here are 1/3 of the Cr."]}, "run_times": {"relaxation_and_ground_state": ["The learned potential PET-OMat, first guess at the structure, which DFT may not use (48 atoms): 7 s on 4 vCPUs (AMD EPYC).", "r²SCAN single point, 21 runs: from 8 s (48 atoms, 72 k-points, light settings) to 2.4 min (48 atoms, 72 k-points, spin-polarised, light settings) on 16 vCPUs, summing to 22 min.", "r²SCAN relaxation, 2 runs (48 atoms): 50 s (72 k-points, 6 steps) and 80 s (54 k-points, spin-polarised, 10 steps) on 16 vCPUs.", "r²SCAN single point with band energies (48 atoms, 72 k-points, bands at 92 k-points): 69 s on 16 vCPUs (Intel Xeon).", "Together these used 6.7 vCPU-hours."]}}